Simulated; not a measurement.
{"formula": "ScZn2", "space_group": "Imma", "property": "orbital make-up of the electronic states", "method": {"name": "r²SCAN, with Löwdin's projections of the states", "program": "our DFT code", "known_error": "In our tests on 61 crystals, our DFT code and VASP agreed within 0.05 eV on a centre and 1 point on a share nine times in ten, but another choice of orbitals often changes a share by 10 to 60% of itself, and typically moves a centre by 0.1 eV, or by 0.3 for an early metal's d and 0.7 for a metal's p."}, "notes": ["Our DFT code projects the states on free atoms' orbitals, made orthogonal by Löwdin's method, and our own script averages over energy, so counts and shares are approximate.", "A shell's centre is the mean energy of the middle 80% of its filled states, over all its element's atoms, and its marks are the means around their 10% and 90% points. Its count includes its share of the bonds, so a formally empty shell has one too.", "In our tests against measurement (in arXiv:1505.05245 and arXiv:2007.11150), r²SCAN put the d states of Zn and Cd 1.6 to 3.2 eV too high.", "Energies are from the Fermi level, and states are counted down to −17 eV. A shell may have gaps between its marks, so its centre is a mean and needn't be a level. Weight in a distant band can pull a mark far out, and the centre too.", "Densities of states are of both spins, and are converged to about 5%, except beside narrow peaks and in dips. Those at the Fermi level are averaged over about 0.1 eV, so beside a steep edge they take in its tail.", "The rest of the states lies in shells that aren't named, such as most elements' outer s, or in no orbital, as between the atoms. Most metals' empty p shells aren't projected on, so their neighbours' counts and shares take in part of that weight.", "The d shell of Sc is wide enough to take in part of the neighbours' states, so its weight in the filled states and at the Fermi level can be too high."], "structure": {"cell": {"a": 4.286, "b": 6.484, "c": 7.392}, "sites": [["Sc", "4e", 0, 0.25, 0.0182], ["Zn", "8h", 0, 0.0298, 0.6662]], "relaxed_in": "r²SCAN", "starting_structure": "a calculated one from the Open Quantum Materials Database"}, "values": {"filled_shells": {"Sc 3d": {"electrons_per_atom": 2.2, "centre_eV": -1.63, "lower_mark_eV": -5.4, "upper_mark_eV": -0.2}, "Zn 3d": {"electrons_per_atom": 9.9, "centre_eV": -7.34, "lower_mark_eV": -7.8, "upper_mark_eV": -6.8}}, "states_at_the_fermi_level_per_eV_per_atom": 0.49, "mean_states_per_eV_per_atom_in_ranges_from_the_fermi_level": {"−1.5 to 0 eV": 0.58, "−0.3 to 0 eV": 0.51, "0 to 0.3 eV": 0.62, "0 to 1.5 eV": 0.55}, "shares_at_the_fermi_level_percent": {"Sc 3d": 68, "Zn 3d": 2, "the rest": 30}, "states_at_the_fermi_level_per_eV_per_atom_of_its_element": {"Sc 3d": 1.0, "Zn 3d": 0.012}}, "ground_state": {"method": "r²SCAN", "program": "our DFT code", "energy_above_hull_meV_per_atom": 0, "magnetic_order": "none"}, "notes_on_the_results": {"notes": ["Within 1.5 eV of the Fermi level the density of states, per eV and atom and averaged over about 0.1 eV, is highest (0.87) at +0.35 eV. It stays above half of that from −1.38 to +0.93 eV. Within 1.5 eV of the Fermi level it is lowest (0.38) at the lower end of that range."]}, "run_times": {"this_property": ["Our DFT code, r²SCAN single point with density of states (6 atoms, 10×10×10 k-mesh, 18×18×18 k-mesh for the density of states): 13 s on 16 vCPUs (AMD EPYC)."]}}